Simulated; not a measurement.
{"material": "amorphous SiO₂/largely crystalline HfO₂ with an oxide layer of 75% B and 25% Zr", "family": "dipole layers between amorphous silica and largely crystalline hafnia", "design": {"dopant": "B", "codopant": "Zr", "share": 25}, "added_cations_1e14_per_cm2": {"B": 5.44, "Zr": 1.81}, "method": "Learned potentials made this structure. NEP89 quenched the two films, and PET-MAD relaxed them, and then, with every mass set to 25 u, melted the middle of the stack at 5000 K, held it at 3200 K for 4.5 ps, cooled it to 1400 K in 9 ps and then to 100 K, and relaxed it. r²SCAN at 500 eV (PAW, Γ point, dipole correction) then relaxed it for up to 12 steps, towards 0.12 eV/Å. Atoms tagged 0 stayed where the potentials put them, and those tagged 2 moved as one body. The undoped stacks' and crystalline oxides' values were calculated beforehand in the DFT code, with the same PAW files. A threshold shift is the vacuum step of a blank, which is the same stack with a layer of HfO₂, less this stack's.", "check_against_measurements": "This method missed its check: for six elements, differences between mean shifts were 0.32 V off, where 0.25 was allowed and predicting no change gives 0.44. That supports a large change's direction, and not its size. The other quantities are unchecked. No measured shift was compared for B. No measured shift was compared for Zr.", "limits": "There is no silicon channel, gate metal or fixed charge, and the layer was put at the interface by hand. The potentials have no explicit long-range electrostatics. PET-MAD's energies favour large dipoles more than r²SCAN's do, so it probably exaggerates differences between layers. The slab's free faces can set its gap. The melt's height is fixed by an assumed volume for each oxide, which the added thickness mostly repeats.", "note": "This is one small glass. Its step scatters from glass to glass by 0.6 to 1.2 V, depending on the layer, so only the mean of many is a prediction. A state's shares are as the DFT code divides it among the atoms, and another division would give other shares.", "zero_of_the_shifts": "The blank only adds HfO₂ to HfO₂, which should shift nothing, yet its vacuum step lies 0.26 ± 0.05 V from that of the stack with no layer, for an unknown cause. So the zero of these shifts is unsure by about that much, and those from the blank were mostly more negative than the measured ones. This layer's mean shift is negative from the blank and positive from the stack with no layer, so the calculation doesn't show which way it moves a threshold.", "threshold_shift_of_all_cells_V": {"mean": -0.006, "standard_error": 0.083, "cells": 126, "mean_from_the_stack_with_no_layer": 0.252}, "r2SCAN": {"vacuum_step_hafnia_less_silica_eV": -2.192, "slab_gap_eV": 4.296, "highest_filled_state_shares": {"O": 0.96, "Si": 0.02, "Hf": 0.01, "Zr": 0.0, "B": 0.0}, "lowest_empty_state_shares": {"O": 0.39, "Si": 0.0, "Hf": 0.61, "Zr": 0.0, "B": 0.0}, "threshold_shift_V": 0.547, "largest_force_left_eV_per_angstrom": 1.048, "dopants": {"B": {"effective_coordination_number": 2.98, "oxygen_bond_angstrom": 1.381, "share_of_its_oxygens_on_Si": 0.06, "share_of_its_oxygens_on_Hf": 0.88}, "Zr": {"effective_coordination_number": 5.1, "oxygen_bond_angstrom": 2.061, "share_of_its_oxygens_on_Si": 0.27, "share_of_its_oxygens_on_Hf": 0.73}}, "Si_O_Si_bridges": 43, "oxygens_on_one_Si": 10, "O_O_bonds": 0}, "structure_from_the_learned_potentials": {"cell_angstrom": [10.5, 10.5, 29.0], "elements": "O O O O O O Si Si Si O O O Si O Si Si Si Si O O O O O Si O O O Si O O Si O O O Si O O O Si O O Si O O O O O Si Si O Si O O O O O Si O O Si O Si O Si Si Si O O Si O O O O Hf Hf O Hf Hf O O Hf O O O Hf O O O O O O O Hf O Hf O O O O O Hf Hf O O O Hf Hf Hf O Hf O Hf O O O Hf O Hf O O O O O Hf O O O O O Hf O O Hf O Hf O O O Hf O O Hf Hf O O O O O O O O Zr O B O O B B O O B B B Zr O", "tags": "110011000000110100011000011101011011011011000001000010111000010101010111122221121222212121222121212221222112111121121212212111122212111111112212111111111111111111111", "positions_angstrom": [[0.126, 5.729, 12.522], [2.874, 4.598, 10.015], [2.245, 6.961, 6.043], [9.739, 0.756, 5.256], [2.116, 10.49, 11.241], [7.278, 10.156, 10.178], [4.377, 3.445, 6.824], [8.325, 4.834, 6.605], [2.793, 5.748, 6.971], [3.972, 4.904, 6.192], [1.731, 2.239, 8.894], [9.006, 8.667, 5.584], [2.779, 2.241, 12.95], [3.987, 8.945, 12.455], [6.05, 4.673, 8.833], [8.079, 0.28, 11.478], [5.438, 9.182, 6.661], [8.047, 7.608, 6.381], [8.058, 1.578, 7.027], [3.506, 3.519, 13.602], [2.466, 7.038, 13.563], [2.16, 9.079, 7.794], [0.265, 2.458, 6.833], [9.608, 6.411, 8.616], [4.755, 3.789, 8.385], [7.048, 3.813, 9.775], [10.484, 9.033, 17.78], [0.598, 9.938, 11.342], [3.973, 8.956, 5.985], [8.65, 4.206, 11.797], [6.451, 1.424, 6.905], [7.616, 1.818, 11.495], [0.636, 7.93, 15.644], [10.213, 9.863, 7.464], [9.936, 5.018, 11.272], [0.378, 3.968, 10.454], [1.187, 9.284, 5.386], [5.347, 5.838, 9.714], [3.665, 10.349, 11.737], [9.506, 5.06, 7.717], [9.422, 6.114, 10.176], [3.627, 7.365, 12.503], [5.422, 9.258, 8.304], [1.712, 4.614, 7.443], [3.032, 2.526, 6.711], [6.487, 8.022, 6.254], [5.645, 2.652, 6.193], [3.699, 5.972, 9.767], [9.346, 2.083, 6.167], [3.34, 6.514, 8.284], [2.411, 8.58, 6.258], [6.914, 4.845, 7.452], [3.844, 1.013, 12.862], [8.411, 7.38, 7.99], [0.326, 9.355, 9.89], [0.629, 8.868, 12.513], [1.847, 3.35, 10.174], [0.404, 7.352, 8.387], [8.251, 6.157, 5.668], [1.647, 2.975, 7.465], [6.047, 0.08, 6.101], [8.315, 9.264, 14.157], [5.942, 1.275, 8.438], [7.355, 3.39, 11.304], [10.173, 9.781, 5.842], [5.847, 10.427, 9.382], [8.738, 3.546, 5.683], [4.674, 0.081, 10.486], [0.667, 8.96, 8.407], [6.094, 3.781, 12.21], [9.317, 10.414, 14.78], [4.419, 4.997, 15.653], [1.441, 4.261, 16.212], [2.061, 4.475, 22.211], [9.058, 4.469, 22.217], [0.309, 0.333, 21.92], [0.314, 7.058, 23.313], [5.675, 3.762, 16.769], [2.09, 9.77, 19.888], [7.312, 5.584, 21.933], [9.16, 0.222, 18.549], [7.312, 0.335, 21.926], [5.564, 5.915, 23.744], [0.294, 3.055, 21.728], [3.81, 1.805, 23.312], [9.043, 4.233, 20.082], [2.059, 0.665, 23.73], [4.91, 6.463, 12.941], [5.558, 3.103, 23.697], [5.221, 1.907, 16.913], [2.069, 8.358, 23.676], [3.828, 8.307, 21.724], [0.306, 1.807, 23.312], [8.997, 7.865, 13.842], [3.819, 7.06, 23.312], [7.219, 4.285, 17.968], [9.065, 8.356, 23.69], [6.747, 4.104, 15.023], [2.065, 5.918, 23.736], [2.053, 3.105, 23.678], [5.565, 9.72, 22.208], [0.183, 7.887, 19.557], [9.061, 0.66, 23.737], [3.814, 0.335, 21.918], [5.569, 8.357, 23.687], [7.367, 2.967, 19.623], [7.109, 8.079, 19.625], [5.564, 4.469, 22.22], [3.13, 1.261, 19.035], [3.952, 3.03, 19.687], [7.619, 1.493, 18.009], [2.929, 5.396, 16.813], [5.556, 0.66, 23.735], [5.449, 7.074, 19.364], [2.036, 7.176, 19.732], [7.308, 1.806, 23.319], [5.658, 1.74, 19.705], [9.06, 9.719, 22.21], [10.325, 3.976, 17.91], [9.067, 5.913, 23.741], [3.818, 3.056, 21.731], [9.75, 0.386, 11.563], [3.816, 5.582, 21.927], [10.146, 1.655, 14.519], [9.212, 9.449, 20.09], [7.674, 7.109, 16.88], [9.067, 1.696, 19.937], [9.052, 3.103, 23.695], [7.306, 3.053, 21.734], [2.063, 9.724, 22.204], [7.404, 9.529, 18.242], [0.311, 5.581, 21.927], [3.78, 8.169, 19.551], [2.038, 3.823, 20.037], [0.174, 2.995, 19.689], [5.616, 4.152, 20.166], [0.756, 1.062, 18.941], [3.974, 4.236, 18.002], [0.439, 7.334, 13.662], [4.446, 9.287, 17.731], [0.308, 8.306, 21.727], [7.317, 7.06, 23.319], [8.824, 5.629, 17.642], [7.318, 8.304, 21.729], [7.651, 9.963, 12.822], [8.895, 4.85, 15.78], [0.19, 6.724, 17.643], [8.824, 6.91, 19.407], [2.372, 2.57, 11.438], [5.514, 9.545, 20.083], [3.391, 7.306, 17.356], [5.107, 4.652, 13.612], [5.476, 7.672, 16.24], [0.446, 3.505, 16.745], [8.738, 2.993, 14.295], [0.088, 2.254, 16.336], [8.179, 4.004, 14.998], [2.012, 0.524, 19.26], [7.194, 8.949, 15.318], [1.408, 1.816, 13.707], [0.262, 7.934, 16.905], [6.85, 7.923, 16.14], [4.472, 8.11, 17.01], [5.796, 0.416, 18.239], [3.278, 6.988, 10.939]]}, "structure_after_r2SCAN": {"cell_angstrom": [10.5, 10.5, 29.0], "elements": "O O O O O O Si Si Si O O O Si O Si Si Si Si O O O O O Si O O O Si O O Si O O O Si O O O Si O O Si O O O O O Si Si O Si O O O O O Si O O Si O Si O Si Si Si O O Si O O O O Hf Hf O Hf Hf O O Hf O O O Hf O O O O O O O Hf O Hf O O O O O Hf Hf O O O Hf Hf Hf O Hf O Hf O O O Hf O Hf O O O O O Hf O O O O O Hf O O Hf O Hf O O O Hf O O Hf Hf O O O O O O O O Zr O B O O B B O O B B B Zr O", "tags": "110011000000110100011000011101011011011011000001000010111000010101010111122221121222212121222121212221222112111121121212212111122212111111112212111111111111111111111", "positions_angstrom": [[0.046, 5.728, 12.511], [2.902, 4.603, 9.995], [2.245, 6.961, 6.043], [9.739, 0.756, 5.256], [2.047, 10.521, 11.213], [7.234, 10.165, 10.182], [4.377, 3.445, 6.824], [8.325, 4.834, 6.605], [2.793, 5.748, 6.971], [3.972, 4.904, 6.192], [1.731, 2.239, 8.894], [9.006, 8.667, 5.584], [2.703, 2.27, 12.964], [3.888, 8.947, 12.446], [6.05, 4.673, 8.833], [8.028, 0.264, 11.486], [5.438, 9.182, 6.661], [8.047, 7.608, 6.381], [8.058, 1.578, 7.027], [3.495, 3.476, 13.677], [2.49, 6.961, 13.588], [2.16, 9.079, 7.794], [0.265, 2.458, 6.833], [9.608, 6.411, 8.616], [4.755, 3.789, 8.385], [6.996, 3.795, 9.825], [10.427, 9.177, 17.419], [0.547, 9.942, 11.319], [3.973, 8.956, 5.985], [8.714, 4.068, 11.757], [6.451, 1.424, 6.905], [7.526, 1.79, 11.606], [1.027, 7.628, 15.664], [10.213, 9.863, 7.464], [9.932, 4.974, 11.238], [0.44, 3.972, 10.462], [1.187, 9.284, 5.386], [5.352, 5.852, 9.705], [3.586, 10.365, 11.741], [9.506, 5.06, 7.717], [9.396, 6.08, 10.169], [3.612, 7.354, 12.473], [5.422, 9.258, 8.304], [1.712, 4.614, 7.443], [3.032, 2.526, 6.711], [6.487, 8.022, 6.254], [5.645, 2.652, 6.193], [3.708, 5.981, 9.76], [9.346, 2.083, 6.167], [3.34, 6.514, 8.284], [2.411, 8.58, 6.258], [6.914, 4.845, 7.452], [3.686, 0.959, 12.947], [8.411, 7.38, 7.99], [0.264, 9.349, 9.877], [0.613, 8.826, 12.447], [1.898, 3.346, 10.163], [0.404, 7.352, 8.387], [8.251, 6.157, 5.668], [1.647, 2.975, 7.465], [6.047, 0.08, 6.101], [8.329, 9.448, 14.25], [5.942, 1.275, 8.438], [7.313, 3.376, 11.359], [10.173, 9.781, 5.842], [5.804, 10.437, 9.386], [8.738, 3.546, 5.683], [4.636, 0.099, 10.511], [0.667, 8.96, 8.407], [6.12, 3.844, 12.314], [9.192, 10.749, 14.773], [4.086, 5.52, 15.468], [1.138, 4.634, 15.804], [1.874, 4.801, 21.952], [8.871, 4.795, 21.958], [0.122, 0.66, 21.66], [0.127, 7.385, 23.053], [5.264, 4.706, 16.976], [1.848, 10.052, 19.64], [7.125, 5.91, 21.673], [8.932, 0.569, 18.257], [7.125, 0.661, 21.667], [5.376, 6.241, 23.484], [0.106, 3.382, 21.469], [3.623, 2.132, 23.053], [8.892, 4.565, 19.76], [1.872, 0.992, 23.47], [4.932, 6.489, 12.821], [5.371, 3.429, 23.437], [4.904, 2.861, 17.404], [1.882, 8.685, 23.416], [3.641, 8.634, 21.464], [0.118, 2.133, 23.052], [9.181, 8.088, 14.211], [3.632, 7.387, 23.052], [7.071, 4.717, 17.932], [8.878, 8.682, 23.43], [6.472, 4.491, 15.225], [1.878, 6.245, 23.476], [1.866, 3.431, 23.419], [5.378, 10.046, 21.948], [0.12, 8.258, 19.374], [8.874, 0.987, 23.478], [3.627, 0.661, 21.658], [5.382, 8.683, 23.428], [7.099, 3.242, 19.374], [7.009, 8.368, 19.304], [5.377, 4.796, 21.96], [2.952, 1.514, 18.805], [3.702, 3.39, 19.334], [7.325, 1.843, 17.798], [2.449, 6.029, 16.381], [5.369, 0.986, 23.475], [5.313, 7.38, 19.128], [1.932, 7.494, 19.59], [7.121, 2.133, 23.06], [5.487, 1.98, 19.784], [8.873, 10.046, 21.95], [10.254, 4.209, 17.69], [8.88, 6.239, 23.482], [3.631, 3.382, 21.471], [9.698, 0.39, 11.549], [3.629, 5.909, 21.668], [9.887, 2.021, 14.313], [9.075, 9.81, 19.79], [7.518, 7.501, 17.198], [8.854, 2.004, 19.667], [8.865, 3.43, 23.435], [7.119, 3.38, 21.474], [1.876, 10.051, 21.944], [7.172, 9.956, 18.071], [0.124, 5.907, 21.667], [3.636, 8.462, 19.306], [1.829, 4.077, 19.835], [0.014, 3.233, 19.444], [5.355, 4.49, 19.815], [0.565, 1.339, 18.658], [3.373, 4.968, 17.838], [0.469, 7.304, 13.601], [4.31, 9.728, 17.479], [0.121, 8.632, 21.467], [7.13, 7.387, 23.059], [8.772, 5.801, 17.815], [7.131, 8.631, 21.469], [7.657, 9.88, 12.805], [8.659, 5.256, 15.857], [0.162, 6.869, 17.67], [8.777, 7.246, 19.415], [2.508, 2.586, 11.401], [5.318, 9.837, 19.844], [3.226, 7.778, 17.151], [5.032, 4.722, 13.657], [5.414, 7.947, 16.219], [0.295, 3.803, 16.461], [8.431, 3.354, 14.429], [-0.03, 2.522, 16.106], [7.902, 4.369, 15.169], [1.812, 0.798, 18.998], [7.197, 9.161, 15.388], [1.204, 2.008, 13.561], [0.322, 7.982, 16.805], [6.787, 8.208, 16.255], [4.348, 8.521, 16.831], [5.524, 0.817, 18.21], [3.219, 6.992, 10.917]]}, "run_times": ["melt and quench of 2 cells with the learned potential PET-MAD, 64 runs (165 atoms): 2,003 to 8,393 s each on 4 vCPUs (AMD EPYC, Intel Xeon).", "r²SCAN relaxation, 128 runs (165 atoms): 113 to 844 s each on 16 vCPUs (AMD EPYC, Intel Xeon).", "HSE06 single point, 4 runs (165 atoms): 447 to 680 s each on 16 vCPUs (AMD EPYC, Intel Xeon)."]}